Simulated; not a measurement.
{"property": "capture of carriers at a defect's level", "host": "zinc-blende ZnSe", "formula": "ZnSe", "space_group": "F-43m", "defect": "Sn on a site of Zn", "symbol": "Sn_Zn", "level": "(+2/+1)", "series": ["Capture at the levels of Sn_Zn in zinc-blende ZnSe", "Capture at the (+2/+1) level of Sn_Zn in zinc-blende ZnSe, alone and with a neighbouring defect", "Capture at the (+2/+1) level of defects on a site of Zn in zinc-blende ZnSe", "Capture at the (+2/+1) level of Sn on a cation's site, in several hosts"], "method": "Every value is calculated by DFT, and not measured, in our plane-wave PAW DFT code. Each is under its method's name: the screened hybrid HSE06; DD-r²SCAN, which is r²SCAN with a share of 1/ε∞ = 0.156 of unscreened exact exchange; the middle-range hybrid HISS; or plain r²SCAN, whose gap is too narrow. The cell has 216 sites, on r²SCAN's lattice, with one mean-value k-point and smooth cutoffs centred on 300 eV (HSE06 and HISS) and 360 eV (DD-r²SCAN and r²SCAN). The defect's runs and the band edges take large frozen cores for Se. Each charge's start came from a search of many sites, shapes and spins in r²SCAN and HSE06. HSE06 relaxed those starts. To find two states that a downhill path joins, one charge's structure is then given the other charge and relaxed. Each method relaxed both states at those spins, and followed each along the line through the minima, with closed shells kept unpolarised. Lower electronic states were searched for at both minima's structures, and not at the other points. The points take a looser SCF tolerance than the default, which moved a test's energy by under 0.2 meV. Where the carrier leaves its orbital on the defect, the difference of the two curves is extended as a straight line. Levels have Kumagai and Oba's correction (Phys. Rev. B 89, 195205), and count from that method's own band edges. The ions beyond the cell are added, as a second vibration that a point charge displaces, to the relaxation energies, Huang–Rhys factors, light, barriers and cross-sections. Cross-sections follow Alkauskas, Yan and Van de Walle (Phys. Rev. B 90, 075202), on each method's anharmonic curves. All take HSE06's electron–phonon coupling with the bands within 26 meV of the edge, uncorrected for the cell's charge, and a point charge's Sommerfeld factor at HSE06's harmonic mean mass. That analysis is by our own code. There is no spin–orbit coupling, dispersion term, vibrational entropy or narrowing of the gap by vibrations.", "lab_check": {"result": "This kind missed most of the marks that were set before it was compared with measurements. Only its levels passed. The figures are HSE06's, mostly for Si, Ge and GaN, and no gate oxide or silicon nitride was checked.", "levels": "Passed in HSE06 and DD-r²SCAN, and missed in the other two. 55 of 57 were found, and missed by 0.13 eV on average (10% of the gap), and by up to 0.67. DD-r²SCAN's missed by 0.13, HISS's by 0.18 and r²SCAN's by 0.28. Differences within a host missed by 0.14 eV, which is 90% of their mean size, though those over 0.2 eV had the right sign in 93% of pairs. The only three in oxides (Ga₂O₃ and ZnO) were all about 0.4 eV too shallow (34 to 71% of their depth). HSE06's gaps of GaN and AlN are 8% too narrow, and the other hybrids' 5 to 16% too wide. Oxides' gaps may be further off.", "relaxation_energies": "Missed. 20 were too large by 0.17 eV on average (53% of the measured mean), as an offset and not a factor, and the other hybrids' were larger still. In GaN about 0.07 eV of that comes from how the measured ones are defined. Changes within a host were good to 28%, and those over 0.1 eV had the right sign in 96% of pairs. Ten phonon energies were 37% too low, largely as they leave out the ions beyond the cell.", "light": "Missed. All 16 energies were too low, by 0.45 eV on average (17%; DD-r²SCAN's missed by 12% and HISS's by 11%) and by up to 1.3 in ZnO, though changes over 0.2 eV within a host all had the right sign. Ten widths in GaN were within 11% on average, but their order was unreliable.", "cross_sections": "Missed badly. 30 of 44 got a value. The 16 that release under three times their relaxation energy were off by a median factor of 10, and by up to 10⁵. The other 14 were off by a median factor of about 6,000, and by up to 10¹⁰ or more, nearly all too low, as were all 7 at attractive centres.", "barriers": "Missed. The cross-sections' own had a value for only 11, which missed by 0.02 eV on average, or as much as their size. Of the 16 classical barriers on the curves, 8 were under 0.1 eV, and the rest were 0.12 to 2.3 eV. So a high barrier or a small cross-section here doesn't show that the real capture is slow."}, "known_error": "A random sample, of 69 levels of 25 defects, was repeated in HSE06 in a cell about twice as large, at one k-point. In gaps over 2 eV the levels moved by 0.3% of the gap on average, the relaxation energies by 1.5% of their mean and the barriers by 5% of theirs. In narrower gaps those were 1.3%, 7% and 27%, the last mostly in a few cases. Cross-sections typically moved under twofold, but at worst by over 10⁵ (in Ge). By the later, fuller set of those repeats, about one in nine distances between the minima, and one in seven Huang–Rhys factors, moved by 10% or more. Searching 26 crossings in all coordinates changed their barriers by about 20% of their mean, and lowered 5 by over 0.1 eV. In a small cell, VASP's HSE06 repeated 172 sums of the two relaxation energies to 0.3% of their mean in the wider gaps, and to 0.5% in the narrower. In one more it ended in another electronic state, and was 55% higher. A barrier that rests on an extended curve is rough. Searching 47 defects again, with three times the random moves, found a state that was over 0.1 eV lower at 5 of their 154 stable charges (3%), all in oxides.", "definitions": "Q is the mass-weighted distance along the straight line from the higher charge's minimum (x = 0) to the lower's (x = 1). A charge's relaxation energy is its energy at the other's structure above its own minimum. Its phonon energy is from the cell's curvature along Q about that minimum, and its Huang–Rhys factor counts the phonons in its relaxation. A barrier on the curves is the least classical energy at which the two states meet, with the carrier at its band's edge. Tunnelling or a crossing off the line can make a real activation energy far lower, and a repulsive centre's field adds to it. Marcus's is (released − λ)²/4λ, for the mean relaxation energy λ, where the two are within twofold. A capture is inverted if it releases more than the final charge's relaxation energy. Light's energies are vertical ones, between the level and that band's edge. They're given where they lie in the gap and both charges keep the carrier on the defect, and don't show that it glows. A width is at half height, for a Gaussian. It takes one vibration along the line for all those in the cell, and so is narrower than they would give wherever soft and stiff ones both take part. A cross-section is for direct capture by many phonons alone, into one final structure, and is the coefficient over √(3kT/m), with the density-of-states mass. It leaves out capture through excited or hydrogen-like states, other vibrations, Auger capture and light, so a real one can be far larger. The carrier is taken to be in its band, though many oxides trap holes by themselves. A host's atom between the sites, with an empty site beside it, has sometimes just swung aside by about 1 Å, with its bonds whole. A small v is a vacancy.", "band_gap_eV": {"HSE06": 2.42, "DD-r²SCAN": 2.81, "HISS": 2.86, "r²SCAN": 1.87}, "level_above_valence_band_eV": {"HSE06": 1.22, "DD-r²SCAN": 1.35, "HISS": 1.53, "r²SCAN": 0.78}, "distance_between_the_minima_u½Å": {"HSE06": 2.99, "DD-r²SCAN": 3.08, "HISS": 3.09, "r²SCAN": 2.96}, "longest_move_of_an_atom_Å": {"HSE06": 0.14, "DD-r²SCAN": 0.14, "HISS": 0.14, "r²SCAN": 0.14}, "part_of_each_relaxation_energy_from_ions_beyond_the_cell_eV": 0.06, "states": [{"charge": 2, "net_spin_μB": 0, "structure_in_HSE06": "One Sn lies on a 4-fold site of Zn, with 4 Se at 2.55 Å.", "relaxation_energy_eV": {"HSE06": 0.51, "DD-r²SCAN": 0.53, "HISS": 0.58, "r²SCAN": 0.46}, "phonon_energy_meV": {"HSE06": 22, "DD-r²SCAN": 22, "HISS": 23, "r²SCAN": 21}, "Huang_Rhys_factor": {"HSE06": 23.0, "DD-r²SCAN": 24.0, "HISS": 25.0, "r²SCAN": 21.0}}, {"charge": 1, "net_spin_μB": 1, "structure_in_HSE06": "One Sn lies on a 4-fold site of Zn, with 4 Se at 2.68 Å.", "relaxation_energy_eV": {"HSE06": 0.53, "DD-r²SCAN": 0.57, "HISS": 0.6, "r²SCAN": 0.5}, "phonon_energy_meV": {"HSE06": 20, "DD-r²SCAN": 21, "HISS": 21, "r²SCAN": 20}, "Huang_Rhys_factor": {"HSE06": 25.0, "DD-r²SCAN": 27.0, "HISS": 28.0, "r²SCAN": 24.0}}], "electron_capture": {"reaction": "Sn_Zn(+2) + e⁻ → Sn_Zn(+1)", "centre": "attractive", "energy_released_eV": {"HSE06": 1.2, "DD-r²SCAN": 1.46, "HISS": 1.33, "r²SCAN": 1.1}, "barrier_rests_on_an_extended_curve_in": "HSE06, DD-r²SCAN, HISS and r²SCAN", "Marcus's_barrier_eV": {"HSE06": 0.22, "DD-r²SCAN": 0.37, "HISS": 0.24, "r²SCAN": 0.2}, "emitted_light_eV": {"HSE06": 0.67, "DD-r²SCAN": 0.89, "HISS": 0.73, "r²SCAN": 0.6}, "its_width_at_0_K_eV": {"HSE06": 0.26, "DD-r²SCAN": 0.27, "HISS": 0.28, "r²SCAN": 0.25}, "absorbed_light_that_frees_the_carrier_eV": {"HSE06": 1.71, "DD-r²SCAN": 2.0, "HISS": 1.91, "r²SCAN": 1.56}, "doubts_on_the_cross_section": "An attractive centre often captures much faster through its hydrogen-like states.", "direct_multiphonon_cross_section_at_300_K_cm²": {"HSE06": 7.8e-16, "DD-r²SCAN": 6e-18, "HISS": 4.6e-16, "r²SCAN": 3.8e-15}, "its_range_among_the_hybrids_in_decades": 2.1, "in_HSE06": {"coupling_eV_per_u½Å": 0.056, "coupling_taken_at": "Sn_Zn(+1)", "Sommerfeld_factor_at_300_K": 12.0, "coefficient_at_300_K_cm³_per_s": 2.5e-08, "cross_section_cm²": {"150 K": 4.2e-17, "450 K": 4.1e-15}, "its_activation_energy_near_300_K_eV": 0.11}}, "hole_capture": {"reaction": "Sn_Zn(+1) + h⁺ → Sn_Zn(+2)", "centre": "repulsive", "energy_released_eV": {"HSE06": 1.22, "DD-r²SCAN": 1.35, "HISS": 1.53, "r²SCAN": 0.78}, "barrier_on_the_curves_eV": {"r²SCAN": 0.07}, "Marcus's_barrier_eV": {"HSE06": 0.24, "DD-r²SCAN": 0.28, "HISS": 0.37, "r²SCAN": 0.05}, "emitted_light_eV": {"HSE06": 0.71, "DD-r²SCAN": 0.81, "HISS": 0.95, "r²SCAN": 0.32}, "its_width_at_0_K_eV": {"HSE06": 0.24, "DD-r²SCAN": 0.24, "HISS": 0.25, "r²SCAN": 0.22}, "absorbed_light_that_frees_the_carrier_eV": {"HSE06": 1.75, "DD-r²SCAN": 1.92, "HISS": 2.13, "r²SCAN": 1.27}, "doubts_on_the_cross_section": "The coupling along the line is very weak, as it is where symmetry forbids it, so other vibrations, or a band just past the edge, may carry the capture.", "direct_multiphonon_cross_section_at_300_K_cm²": {"HSE06": 8e-24, "DD-r²SCAN": "under 1e-24", "HISS": "under 1e-24", "r²SCAN": 1.4e-20}, "in_HSE06": {"coupling_eV_per_u½Å": 0.0002, "coupling_taken_at": "Sn_Zn(+2)", "Sommerfeld_factor_at_300_K": 0.015, "coefficient_at_300_K_cm³_per_s": 9.8e-17, "cross_section_cm²": {"150 K": "under 1e-24", "450 K": 2e-22}, "its_activation_energy_near_300_K_eV": 0.22}}, "agreement_between_methods": {"the_level_lies": {"in the gap's upper half": "HSE06 and HISS", "in the gap's lower half": "DD-r²SCAN and r²SCAN"}, "the_lower_barrier_on_the_curves_is": {"the electron's": "HSE06 and HISS", "neither, within 0.05 eV or both too high": "DD-r²SCAN", "the hole's": "r²SCAN"}, "the_electron's_capture_is": {"inverted": "HSE06, DD-r²SCAN, HISS and r²SCAN"}, "the_hole's_capture_is": {"inverted": "HSE06, DD-r²SCAN, HISS and r²SCAN"}, "range_of_λ_among_the_hybrids_as_percent_of_its_mean": 12}, "atoms_in_HSE06": {"orbital_that_takes_the_carrier": "By Löwdin's projections at x = 0.5 and one k-point, which can make like atoms differ, it has 31% on Sn1 (mostly s), 14% on Se2 (mostly p), 14% on Se3 (mostly p), 14% on Se1 (mostly p) and 14% on Se4 (mostly p), and 3% on the half of the atoms that is furthest from the defect.", "bonds_and_near_distances_that_change_most_Å_from_+2_to_+1": ["Se2–Sn1 2.547 → 2.682", "Se3–Sn1 2.547 → 2.682", "Se1–Sn1 2.547 → 2.681", "Se4–Sn1 2.547 → 2.680", "Zn2–Se2 2.558 → 2.487", "Se2–Zn1 2.558 → 2.487"], "columns": "atom | place at x = 0, in Å from the defect's middle | move to x = 1, in Å | moments at x = 0 and 1, in μB | Bader charges likewise", "nearest_atoms": ["Sn1 | 0.00 0.00 0.00 | 0.00 0.00 0.00 | 0.00 0.19 | 1.33 1.11", "Se1 | 1.47 1.47 1.47 | 0.08 0.08 0.08 | 0.00 0.16 | -0.77 -0.81", "Se2 | -1.47 1.47 -1.47 | -0.08 0.08 -0.08 | 0.00 0.16 | -0.77 -0.81", "Se3 | 1.47 -1.47 -1.47 | 0.08 -0.08 -0.08 | 0.00 0.16 | -0.77 -0.81", "Se4 | -1.47 -1.47 1.47 | -0.07 -0.07 0.07 | 0.00 0.15 | -0.77 -0.81", "Zn1 | -2.91 -0.07 -2.91 | 0.01 0.04 0.01 | 0.00 0.01 | 0.85 0.85", "Zn2 | -2.91 2.91 0.07 | 0.01 -0.01 -0.04 | 0.00 0.01 | 0.85 0.85"]}, "curves_in_HSE06": {"columns": "x | Q in u½Å | the cell's energy in eV above its own minimum, of Sn_Zn(+2) | of Sn_Zn(+1). Brackets mark a point that the curve leaves out, as one charge's electrons are changing their state there or before it, and a dash one that wasn't obtained.", "points": ["-1.98 | -5.92 | 2.633 | –", "-1.51 | -4.52 | 1.428 | –", "-1.04 | -3.10 | 0.626 | (1.842)", "-0.54 | -1.61 | 0.158 | 1.122", "0.00 | 0.00 | 0.000 | 0.472", "0.25 | 0.75 | 0.031 | 0.262", "0.50 | 1.49 | 0.119 | 0.115", "0.75 | 2.24 | 0.259 | 0.028", "1.00 | 2.99 | 0.448 | 0.000", "1.55 | 4.64 | 1.013 | 0.131", "2.19 | 6.55 | 1.879 | 0.583", "2.88 | 8.60 | 3.005 | 1.381", "3.63 | 10.85 | (4.321) | 2.578"]}, "host_crystal": {"primitive_cell_Å": ["2.8333 -2.8333 0.0000", "-2.8333 0.0000 -2.8333", "2.8333 2.8333 0.0000"], "supercell_matrix": [[-3, 0, 3], [-3, 0, -3], [-3, -6, -3]], "nearest_image_Å": 17, "means_over_directions_in_r²SCAN": {"optical_permittivity": 6.41, "static_permittivity": 9.46, "mean_longitudinal_optical_phonon_meV": 31}, "masses_of_one_band_and_valley_in_HSE06": {"electron": {"density_of_states": 0.13, "harmonic_mean": 0.13}, "hole": {"density_of_states": 0.92, "harmonic_mean": 0.28}}}, "run_times": ["HSE06 relaxation and search for lower electronic states in our DFT code, 3 runs (216 atoms): 26 to 28 s each on one H100.", "HSE06 in our DFT code: both charges' relaxations, the points of both curves, and the searches for lower electronic states (216 atoms): 234 s on one H100.", "HSE06 relaxation of the perfect supercell, and band edges in the primitive cell, in our DFT code (216 atoms): 13 s on one H100.", "HSE06 electron–phonon couplings with the band edges in our DFT code (216 atoms): 173 s on one H100.", "DD-r²SCAN in our DFT code: both charges' relaxations, the points of both curves, and the searches for lower electronic states (216 atoms): 305 s on one H100.", "DD-r²SCAN relaxation of the perfect supercell, and band edges in the primitive cell, in our DFT code (216 atoms): 15 s on one H100.", "HISS in our DFT code: both charges' relaxations, the points of both curves, and the searches for lower electronic states (216 atoms): 285 s on one H100.", "HISS relaxation of the perfect supercell, and band edges in the primitive cell, in our DFT code (216 atoms): 26 s on one H100.", "r²SCAN in our DFT code: both charges' relaxations, the points of both curves, and the searches for lower electronic states (216 atoms): 1,764 s on 32 vCPUs (AMD EPYC 9755).", "r²SCAN relaxation of the perfect supercell, and band edges in the primitive cell, in our DFT code (216 atoms): 143 s on 32 vCPUs (Intel Xeon)."]}